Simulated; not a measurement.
{"series": "Al through openings in monolayer 1T-TiS₂", "what_changes": "the opening", "about": "These values are gathered from the members' own records, and the series may have further members that aren't given here. A pair of members is compared in the methods that have both. The methods disagree on it if two put it in opposite orders, each by more than any stated margin, and it's otherwise too close to tell if one is within that margin. Signs are counted likewise. A percentage is null where the mean size is within the margin. Agreement between methods doesn't show that they're right.", "quantities": [{"quantity": "the barrier for one neutral atom to pass through, from where it lands on the upper face (0 where it falls into the opening; a low one can hide a deep trap, as it leaves out the energy to get away), in eV", "methods_and_checks": ["Plane-wave PAW DFT in our DFT code, on a neutral, free-standing sheet. r²SCAN+rVV10 (in TaS₂ and NbS₂, rev-vdW-DF2) relaxed the minima and paths, which the learned potential PET-MAD-S 1.6 proposed, and the other functionals are single points at its structures. The barriers are unchecked, as we found no measured one for a metal's passage through a known opening. Against related measurements, mostly on supported sheets or bulk crystals, r²SCAN+rVV10 missed two of our marks. Taking a top under the free atom's energy plus 0.3 eV as passable, it gave 4 of 5 reported outcomes (3 of them inferred with DFT's help), but not the only one that was blocked, Au at bilayer silica. For K on graphene it gave a binding 46% (0.46 eV) stronger, and a height just over 7% lower, than those on graphite, against marks of 25% and 7%. It met our marks on 6 bond lengths in graphene's holes (1.2% off on average; 4 are EXAFS fits of N-doped carbon powders) and on adatoms' sites and magnetism (5 of 6 right, but not Co's site). The search can miss a lower path or minimum. A second one, with other random starts and twice the effort, moved 5 of 58 random cases' barriers by over 0.1 eV: one down by 0.4 eV (53%), and four up by 8 to 14%. Another learned potential led DFT to a barrier over 0.1 eV lower in 2 of 27 (by 4 to 5%), and to such a deeper minimum in 1 of 28 (by 7% of its binding). Cells about twice as large moved 10 barriers by 0.05 eV on average (1.5% of their mean, but 45% of the smallest), and their binding energies by up to 7%, though the cases that depend most on the k-mesh weren't among them. In 4 cases VASP, on the same structures, differed by up to 0.02 eV in the barrier (at most 8%) and up to 0.13 eV in the binding energy (29% of that one)."], "members": [{"member": "no defect", "note": "In r²SCAN+rVV10 the cell's moment is 0 μB at the upper landing and 3 at the top, so the barrier assumes that the spin changes freely on the way.", "r²SCAN+rVV10": 2.18, "HSE06+rVV10": 1.75, "rev-vdW-DF2": 2.03, "RPBE": 1.86}, {"member": "one S vacancy in the upper face", "r²SCAN+rVV10": 1.47, "HSE06+rVV10": 1.48, "rev-vdW-DF2": 1.41, "RPBE": 1.35}, {"member": "two S vacancies, one in each face and as close as they can be", "note": "In r²SCAN+rVV10 the cell's moment is 5 μB at the upper landing and 3 at the top, so the barrier assumes that the spin changes freely on the way. ", "r²SCAN+rVV10": 1.35, "HSE06+rVV10": 1.52, "rev-vdW-DF2": 1.22, "RPBE": 1.45}], "agreement": {"margin": 0.1, "all methods": {"on_each_member's_sign": {"agree": 3, "disagree": 0}, "on_each_pair's_order": {"agree": 2, "disagree": 0, "too_close_to_tell": 1}}, "HSE06+rVV10 against r²SCAN+rVV10": {"on_each_member's_sign": {"agree": 3, "disagree": 0}, "on_each_pair's_order": {"agree": 2, "disagree": 0, "too_close_to_tell": 1}, "mean_difference": -0.0833, "mean_absolute_difference_as_percent_of_the_mean_size": 12.2, "mean_absolute_difference_in_changes_between_members_as_percent_of_their_mean_size": 72.3}, "rev-vdW-DF2 against r²SCAN+rVV10": {"on_each_member's_sign": {"agree": 3, "disagree": 0}, "on_each_pair's_order": {"agree": 3, "disagree": 0}, "mean_difference": -0.113, "mean_absolute_difference_as_percent_of_the_mean_size": 6.8, "mean_absolute_difference_in_changes_between_members_as_percent_of_their_mean_size": 10.8}, "RPBE against r²SCAN+rVV10": {"on_each_member's_sign": {"agree": 3, "disagree": 0}, "on_each_pair's_order": {"agree": 2, "disagree": 0, "too_close_to_tell": 1}, "mean_difference": -0.113, "mean_absolute_difference_as_percent_of_the_mean_size": 10.8, "mean_absolute_difference_in_changes_between_members_as_percent_of_their_mean_size": 50.6}}}, {"quantity": "the atom's binding energy in the deepest minimum that was found at the opening with the sheet's atoms in their places, from the free atom (positive where it binds), in eV", "methods_and_checks": ["Plane-wave PAW DFT in our DFT code, on a neutral, free-standing sheet. r²SCAN+rVV10 (in TaS₂ and NbS₂, rev-vdW-DF2) relaxed the minima and paths, which the learned potential PET-MAD-S 1.6 proposed, and the other functionals are single points at its structures. The barriers are unchecked, as we found no measured one for a metal's passage through a known opening. Against related measurements, mostly on supported sheets or bulk crystals, r²SCAN+rVV10 missed two of our marks. Taking a top under the free atom's energy plus 0.3 eV as passable, it gave 4 of 5 reported outcomes (3 of them inferred with DFT's help), but not the only one that was blocked, Au at bilayer silica. For K on graphene it gave a binding 46% (0.46 eV) stronger, and a height just over 7% lower, than those on graphite, against marks of 25% and 7%. It met our marks on 6 bond lengths in graphene's holes (1.2% off on average; 4 are EXAFS fits of N-doped carbon powders) and on adatoms' sites and magnetism (5 of 6 right, but not Co's site). The search can miss a lower path or minimum. A second one, with other random starts and twice the effort, moved 5 of 58 random cases' barriers by over 0.1 eV: one down by 0.4 eV (53%), and four up by 8 to 14%. Another learned potential led DFT to a barrier over 0.1 eV lower in 2 of 27 (by 4 to 5%), and to such a deeper minimum in 1 of 28 (by 7% of its binding). Cells about twice as large moved 10 barriers by 0.05 eV on average (1.5% of their mean, but 45% of the smallest), and their binding energies by up to 7%, though the cases that depend most on the k-mesh weren't among them. In 4 cases VASP, on the same structures, differed by up to 0.02 eV in the barrier (at most 8%) and up to 0.13 eV in the binding energy (29% of that one)."], "members": [{"member": "no defect", "r²SCAN+rVV10": 3.54, "HSE06+rVV10": 3.33, "rev-vdW-DF2": 3.26, "RPBE": 2.95}, {"member": "one S vacancy in the upper face", "note": "In r²SCAN+rVV10 a minimum away from the opening lies 0.13 eV deeper.", "r²SCAN+rVV10": 3.36, "HSE06+rVV10": 3.18, "rev-vdW-DF2": 3.04, "RPBE": 2.69}, {"member": "two S vacancies, one in each face and as close as they can be", "r²SCAN+rVV10": 3.13, "HSE06+rVV10": 3.25, "rev-vdW-DF2": 3.01, "RPBE": 2.62}], "agreement": {"margin": 0.1, "all methods": {"on_each_member's_sign": {"agree": 3, "disagree": 0}, "on_each_pair's_order": {"agree": 1, "disagree": 0, "too_close_to_tell": 2}}, "HSE06+rVV10 against r²SCAN+rVV10": {"on_each_member's_sign": {"agree": 3, "disagree": 0}, "on_each_pair's_order": {"agree": 1, "disagree": 0, "too_close_to_tell": 2}, "mean_difference": -0.09, "mean_absolute_difference_as_percent_of_the_mean_size": 5.1, "mean_absolute_difference_in_changes_between_members_as_percent_of_their_mean_size": 80.5}, "rev-vdW-DF2 against r²SCAN+rVV10": {"on_each_member's_sign": {"agree": 3, "disagree": 0}, "on_each_pair's_order": {"agree": 2, "disagree": 0, "too_close_to_tell": 1}, "mean_difference": -0.24, "mean_absolute_difference_as_percent_of_the_mean_size": 7.2, "mean_absolute_difference_in_changes_between_members_as_percent_of_their_mean_size": 48.8}, "RPBE against r²SCAN+rVV10": {"on_each_member's_sign": {"agree": 3, "disagree": 0}, "on_each_pair's_order": {"agree": 2, "disagree": 0, "too_close_to_tell": 1}, "mean_difference": -0.59, "mean_absolute_difference_as_percent_of_the_mean_size": 17.6, "mean_absolute_difference_in_changes_between_members_as_percent_of_their_mean_size": 39.0}}}]}